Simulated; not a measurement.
{"formula": "LaCu3Fe4O12", "space_group": "Im-3", "property": "phonon spectrum", "method": {"name": "harmonic phonons by finite displacements in r²SCAN+U", "program": "The DFT code for the forces and phonopy 4.13 for the interpolation, with our own scripts for the force constants and sums", "known_error": "In our tests of r²SCAN on magnetic insulators, mostly with a U, the highest optical frequency at Γ, without any longitudinal shift, was typically 1% from the measured one and at worst 35% (17 crystals), and the entropy, which lacks the spins' part, up to 22% too low (4)."}, "notes": ["The force constants are from frozen waves at 3 distinct wavevectors, on a superlattice that is at least 12 Å across.", "The LO–TO splitting is from Born charges and ε∞ found by perturbation theory with PBEsol+U, on the crystal as relaxed in PBEsol+U, with a U of 3.5 eV on Fe, so the longitudinal modes and the highest frequency are less sure than the rest.", "The optical frequencies at Γ are without the shift of the longitudinal modes.", "The sums over the modes are given whether or not the crystal survives to each temperature, and leave out anharmonicity, thermal expansion and the spins' part.", "An instability between the calculated wavevectors could be missed, as could a weak one to a uniform strain.", "The Debye temperature is that of a Debye spectrum with the same mean frequency, and can lie far from the usual one, which rests on the sound waves.", "The dispersion's lines are in the reciprocal axes of the conventional cell, and run from Γ up to the wave that doubles the primitive cell. A point with * is interpolated, which is least sure for the lowest branches, and can make a real mode imaginary. At ζ = 0 the longitudinal modes have their shift for that direction.", "The remaining notes are on the crystal's structure and ground state.", "The measured crystal that matches it was made under high pressure, and may be only metastable at normal pressure.", "In our tests on oxides, the gap in r²SCAN with a U missed measured ones by 0.5 eV on average, and was about as often too wide as too narrow.", "r²SCAN+U can choose the wrong magnetic order, or give one to a crystal that really has none."], "structure": {"cell": {"a": 7.425}, "sites": [["La", "2a", 0, 0, 0], ["Cu", "6b", 0, 0.5, 0.5], ["Fe", "8c", 0.25, 0.25, 0.25], ["O", "24g", 0, 0.1673, 0.313]], "relaxed_in": "r²SCAN+U (U = 2.5 eV on Fe)", "starting_structure": "a measured one from the Crystallography Open Database"}, "values": {"has_imaginary_modes": false, "highest_frequency_cm-1": 627, "optical_frequencies_at_gamma_cm-1": [120, 120, 120, 152, 152, 152, 159, 159, 181, 181, 181, 215, 230, 230, 230, 258, 258, 258, 287, 287, 287, 309, 309, 309, 345, 345, 345, 364, 364, 409, 409, 409, 413, 413, 413, 454, 468, 473, 473, 473, 473, 473, 473, 490, 490, 555, 575, 575, 575, 576, 576, 576, 587, 587, 589, 589, 589], "highest_longitudinal_frequency_at_gamma_cm-1": 594, "frequencies_at_zone_boundary_cm-1": {"N": [94, 106, 120, 132, 137, 142, 151, 151, 170, 185, 187, 188, 205, 209, 227, 230, 230, 236, 243, 244, 246, 268, 269, 272, 280, 298, 309, 349, 350, 353, 362, 382, 390, 403, 409, 418, 437, 441, 442, 450, 458, 459, 461, 462, 503, 509, 509, 525, 532, 536, 550, 570, 579, 581, 592, 597, 603, 608, 617, 627], "H": [141, 141, 141, 149, 149, 149, 167, 167, 167, 179, 179, 179, 195, 195, 195, 213, 213, 213, 246, 246, 246, 284, 284, 288, 288, 288, 308, 333, 333, 333, 406, 406, 407, 407, 407, 433, 433, 433, 434, 434, 456, 456, 456, 473, 484, 484, 484, 537, 537, 537, 568, 585, 585, 585, 586, 586, 587, 622, 622, 622]}, "dispersion_cm-1": {"(ζ, 0, 0)": {"ζ = 0": [0, 0, 0, 120, 120, 123, 152, 152, 153, 159, 159, 181, 181, 181, 215, 230, 230, 238, 258, 258, 258, 287, 287, 308, 309, 309, 318, 345, 345, 345, 364, 364, 409, 409, 413, 413, 413, 414, 454, 468, 473, 473, 473, 473, 473, 490, 490, 553, 555, 575, 575, 575, 576, 576, 578, 587, 587, 589, 589, 594], "ζ = 1/2*": [87, 88, 125, 131, 134, 154, 158, 158, 162, 173, 175, 184, 184, 191, 208, 220, 232, 240, 246, 258, 261, 264, 266, 294, 296, 297, 311, 340, 345, 345, 383, 386, 396, 400, 411, 422, 430, 433, 438, 452, 460, 463, 467, 470, 483, 495, 522, 523, 524, 544, 568, 579, 582, 582, 583, 587, 595, 611, 612, 622], "ζ = 1": [141, 141, 141, 149, 149, 149, 167, 167, 167, 179, 179, 179, 195, 195, 195, 213, 213, 213, 246, 246, 246, 284, 284, 288, 288, 288, 308, 333, 333, 333, 406, 406, 407, 407, 407, 433, 433, 433, 434, 434, 456, 456, 456, 473, 484, 484, 484, 537, 537, 537, 568, 585, 585, 585, 586, 586, 587, 622, 622, 622]}, "(ζ, ζ, 0)": {"ζ = 0": [0, 0, 0, 120, 120, 123, 152, 152, 153, 159, 159, 181, 181, 181, 215, 230, 230, 238, 258, 258, 258, 287, 287, 308, 309, 309, 318, 345, 345, 345, 364, 364, 409, 409, 413, 413, 413, 414, 454, 468, 473, 473, 473, 473, 473, 490, 490, 553, 555, 575, 575, 575, 576, 576, 578, 587, 587, 589, 589, 594], "ζ = 1/4*": [61, 63, 112, 123, 127, 138, 152, 156, 158, 162, 173, 183, 185, 189, 216, 223, 235, 238, 250, 254, 262, 278, 281, 295, 298, 306, 308, 346, 347, 349, 363, 372, 397, 405, 409, 416, 430, 430, 445, 456, 459, 466, 469, 472, 483, 499, 506, 532, 544, 553, 558, 574, 579, 581, 590, 591, 594, 598, 607, 614], "ζ = 1/2": [94, 106, 120, 132, 137, 142, 151, 151, 170, 185, 187, 188, 205, 209, 227, 230, 230, 236, 243, 244, 246, 268, 269, 272, 280, 298, 309, 349, 350, 353, 362, 382, 390, 403, 409, 418, 437, 441, 442, 450, 458, 459, 461, 462, 503, 509, 509, 525, 532, 536, 550, 570, 579, 581, 592, 597, 603, 608, 617, 627]}, "(ζ, ζ, ζ)": {"ζ = 0": [0, 0, 0, 120, 120, 123, 152, 152, 153, 159, 159, 181, 181, 181, 215, 230, 230, 238, 258, 258, 258, 287, 287, 308, 309, 309, 318, 345, 345, 345, 364, 364, 409, 409, 413, 413, 413, 414, 454, 468, 473, 473, 473, 473, 473, 490, 490, 553, 555, 575, 575, 575, 576, 576, 578, 587, 587, 589, 589, 594], "ζ = 1/2*": [119, 119, 119, 144, 144, 144, 144, 144, 169, 169, 169, 215, 229, 229, 229, 237, 237, 237, 248, 248, 248, 253, 253, 264, 288, 288, 288, 349, 349, 349, 383, 383, 383, 387, 387, 435, 440, 440, 441, 441, 441, 473, 473, 473, 505, 505, 505, 515, 542, 542, 542, 577, 577, 585, 585, 585, 619, 619, 619, 619], "ζ = 1": [141, 141, 141, 149, 149, 149, 167, 167, 167, 179, 179, 179, 195, 195, 195, 213, 213, 213, 246, 246, 246, 284, 284, 288, 288, 288, 308, 333, 333, 333, 406, 406, 407, 407, 407, 433, 433, 433, 434, 434, 456, 456, 456, 473, 484, 484, 484, 537, 537, 537, 568, 585, 585, 585, 586, 586, 587, 622, 622, 622]}}, "density_of_states": {"bin_width_cm-1": 40, "percent_of_modes": [0, 1, 3, 10, 9, 8, 9, 6, 5, 5, 8, 10, 5, 5, 10, 6]}, "mean_frequency_cm-1": 359, "mean_frequency_by_element_cm-1": {"La": 144, "Cu": 268, "Fe": 244, "O": 439}, "debye_temperature_of_the_mean_frequency_K": 690, "widest_gap_cm-1": 15, "branch_groups": [{"branches": 27, "range_cm-1": [0, 318], "kinetic_energy_percent": {"Fe": 40, "O": 25, "Cu": 24, "La": 11}}, {"branches": 33, "range_cm-1": [333, 627], "kinetic_energy_percent": {"O": 89}}], "zero_point_energy_meV_per_atom": 66.9, "vibrational_free_energy_meV_per_atom": {"50 K": 67, "100 K": 66, "200 K": 59, "298 K": 44, "600 K": -36, "1000 K": -198}, "vibrational_entropy_J_per_K_mol_atoms": {"50 K": 0.6, "100 K": 3.3, "200 K": 10.7, "298 K": 17.5, "600 K": 32.6, "1000 K": 44.7}, "isochoric_heat_capacity_J_per_K_mol_atoms": {"50 K": 1.8, "100 K": 6.7, "200 K": 14.9, "298 K": 19.1, "600 K": 23.2, "1000 K": 24.3}, "isochoric_specific_heat_at_298_K_J_per_g_K": 0.514, "mean_on_site_force_constant_N_per_m": {"La": 199, "Cu": 353, "Fe": 223, "O": 198}, "rms_displacement_along_one_axis_at_298_K_Å": {"La": 0.061, "Cu": 0.06, "Fe": 0.062, "O": 0.07}, "rms_displacement_along_one_axis_at_0_K_Å": {"La": 0.031, "Cu": 0.036, "Fe": 0.038, "O": 0.053}}, "ground_state": {"method": "r²SCAN+U", "program": "dft", "energy_above_hull_meV_per_atom": 0, "magnetic_order": "antiferromagnetic"}, "notes_on_the_results": {"notes": ["The zone's boundary is listed only where a wave doubles the cell. The softest mode there has 66% of its kinetic energy on La and 18% on Fe, and moves the atoms mostly across the wavevector. La moves furthest.", "The forces are those of its calculated antiferromagnetic order at 0 K."]}, "run_times": {"this_property": ["r²SCAN+U single point, 30 runs (spin-polarised): from 22 s (40 atoms, 108 k-points) to 10 min (80 atoms, 54 k-points) on 16 vCPUs (AMD EPYC), summing to 2.4 h.", "PBEsol+U single point (40 atoms, 3×3×3 k-mesh, spin-polarised): 16 s on 4 vCPUs (AMD EPYC).", "PBEsol+U single point, 2 runs (40 atoms, spin-polarised): 14 s (5×5×5 k-mesh) and 18 s (128 k-points) on 16 vCPUs (AMD EPYC).", "PBEsol+U relaxation (40 atoms, 54 k-points, spin-polarised, 5 steps): 21 s on 16 vCPUs (Intel Xeon).", "PBEsol+U single point with band energies, 2 runs (40 atoms, 5×5×5 k-mesh, spin-polarised): 18 s (bands at 12 k-points) and 25 s (bands at 32 k-points) on 16 vCPUs.", "PBEsol+U DFPT permittivity and Born charges with their ground state (40 atoms, 5×5×5 k-mesh, 8×8×8 k-mesh for the field's response in a reduced basis, spin-polarised): 7.1 min on 32 vCPUs (AMD EPYC).", "phonopy, phonon spectrum and thermal properties from given force constants (20 atoms): 3 s on 4 vCPUs (AMD EPYC).", "phonopy, phonon density of states from given force constants (20 atoms): 2 s on 4 vCPUs (AMD EPYC).", "phonopy, phonon dispersion from given force constants (20 atoms): 2 s on 4 vCPUs (AMD EPYC).", "Together these used 43 vCPU-hours."]}}